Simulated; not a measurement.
{"defect": "a vacancy of In", "place": "9.4 Å into the InP from interface 2, the lower cation-terminated (001) face of InP under Al₂O₃", "stack": "Al₂O₃ on In-terminated InP(001)", "series": ["the In vacancy in a stack of Al₂O₃ on In-terminated InP(001), by its depth at interface 1, the upper cation-terminated (001) face of InP under Al₂O₃"], "model": "The clean cell has 262 atoms and is 11.8 × 11.8 Å in the plane. It repeats 19 Å of InP and 13 Å of amorphous Al₂O₃, with no vacuum. The cell is a periodic stack of 19 Å of InP(001), at its own r²SCAN lattice in the plane, and 13 Å of amorphous Al₂O₃, of about 3.2 g/cm³. The channel's two faces have 34 In–O and 2 In–H bonds. The film has just enough oxygen to close every shell. The learned potentials NEP89 and PET-MAD melted the film and cooled it over about 140 ps, with restraints that kept the faces' chosen bonds, the layers and a small dipole, and kept it from crystallising. It was chosen from several such quenches for a clean gap and a weak field in the channel, in r²SCAN, as Al₂O₃ on cation-terminated In₀.₅Ga₀.₅As(001), whose elements were then changed. r²SCAN made and undid 12 defects in it, to let it settle, and relaxed its atoms and its period. A real interface has many local structures, and this is only one model. The disorder of so small a cell leaves a built-in field of about 0.5 V/nm in the film, in HSE06, which shifts its levels with depth.", "method": "Plane-wave PAW DFT in our DFT code, with waves that fade out about a cutoff of 510 eV and end at 561, the one k-point (¼, ¼, ¼) and 0.01 eV of Gaussian smearing. The meta-GGA r²SCAN and the screened hybrid HSE06 each relaxed all the atoms, at a fixed lattice. The learned potential PET-MAD, which knows no charge, relaxed 70 starts near this site and proposed 32 forms. Rough neutral single points, and then the relaxed states' orbitals, suggested which charges could be stable with the Fermi level between about -0.2 and 1.6 eV on HSE06's scale below. No charge past ±4 was tried, nor past ±2 in a cell that differs from the clean one only by an O atom or an added H. r²SCAN relaxed the likeliest forms, and some that were built by rule, with the charge +3, +2, +1, 0, −1, −2 or −3. In each charge that it held, it also relaxed any new form among the lowest two that another learned potential found from those forms and 32 or more distortions. That search had two rounds, whose starts and forms are counted together, repeats included. The second had more and other distortions, and handed up to twice as many forms to r²SCAN. HSE06 relaxed the lowest of them and further starts, with the charge +1, 0, −1, −2 or −3. Each charge's lowest state was then solved again, in every functional, with a free spin and a search for lower electronic states. A charge counts only if it stays at the defect. Its periodic images are removed by this study's own solution of Komsa and Pasquarello's model, with a Gaussian charge and a fitted dipole between layers of calculated permittivity, lined up at the far atoms. As a check, HSE06 relaxed each state again in a cell of twice the area, without that search. A layer's band edges are calculated apart, in the same functional on a k-mesh, and lined up by the potential at its inner atoms. They are the bulk material's, and lack a thin layer's confinement, though a monolayer's are those of the lone sheet. A crystal's have r²SCAN's shift from spin–orbit coupling, which nothing else has, and a glass's lie in the tails of its bands. No energy has vibrations or temperature.", "known_errors": "Against 10 measured levels of dangling bonds at Si and SiC under SiO₂, HSE06 was 0.58 eV off on average (28% of the gap). That failed our check, as it did no better between like cases than predicting no change. On Si its +1/0 levels were on average 0.31 eV too low (28%), and its 0/−1 levels 0.13 eV too high (12%). On SiC those of a C adatom over a second-layer C, which may not be the measured centre, were 2.01 eV too high (62%). Against 46 measured levels of main-group defects in bulk crystals, placed in the middle of such stacks' channels, HSE06 gave a value for 43, and was 0.13 eV off on average (7% of the gap). That missed our marks, but beat predicting no change between like cases. Against 24 measured levels of transition metals placed likewise, HSE06 was 0.18 eV off on average (13% of the gap). That passed our check. Against 9 measured levels in insulators, which are less surely assigned, HSE06 gave a value for 7, and was 0.54 eV off on average (8% of the insulator's calculated gap), mostly too low. That missed our marks, but beat predicting no change between like cases. Against 36 measured valence offsets at insulators, HSE06 was 0.73 eV off on average (36% of their size), mostly too low. That missed our marks, but beat predicting no change between like cases. HSE06's isotropic hyperfine couplings were a median of 22% from 9 measured ones. That missed our marks, but beat predicting no change between like cases. This stack's HSE06 barrier for electrons from the valence edge of InP into amorphous Al₂O₃, as a mean over its interfaces, is 0.16 eV (4%) over the median of 2 laboratories' measurements, which span 0.6 eV. A 4×4 k-mesh moved r²SCAN's formation energies of seven defects by up to 0.03 eV (about 1%) in a stack on Si that is 12 Å wide, and a Si vacancy's by 0.18 eV (about 5%) in one of 11 Å. The search for forms had one round unless the method says two, and it can miss a lower one, above all in a glass. After one round, a harder search put some charge over 0.1 eV lower in r²SCAN in 18 of 70 random defects, by 0.55 eV on average (19% of those formation energies) and up to 1.3. After two, a third round did so in 8 of 50 others, by 0.47 eV on average (23% of those formation energies) and up to 1.0. A state with fewer than two unpaired electrons had our DFT code's light search for lower electronic states, and its standard one lowered none of 180 such states. In 139 defects, VASP's r²SCAN levels on the same structures differed by 0.02 eV on average (0.8% of the first layer's HSE06 gap).", "notes": ["In HSE06's charge +1, 0 and −1 a neighbouring P has moved into the vacant site and left its own, which makes another defect. So a level between such a charge and another joins two different defects."], "conventions": "Edges, levels and orbitals count from each functional's own valence edge of InP, where that layer comes nearest to the defect. A formation energy has the Fermi level there, and exchanges atoms with tetragonal In. A solid element has its r²SCAN structure, a dense k-mesh, and no spin unless it's Cr, Mn, Fe, Co or Ni. A hybrid's energy for a metal is a doubtful zero, as the program often warned there of an unstable state, and its search lowered Co and Ni by 0.1 to 0.3 eV an atom. Atoms keep their numbers in the clean stack. The near atoms' places count from the defect's centre, with z across the layers. Each is at its periodic image nearest that, so a bond may cross the cell's edge. An IAO charge is an atom's charge in our DFT code's intrinsic atomic orbitals. A distortion includes any shift of whole layers against each other, which so small a cell can exaggerate.", "the_site_in_the_clean_stack_in_HSE06": {"atoms": [{"atom": "In54", "bonds_angstrom": ["P 2.554", "P 2.555", "P 2.557", "P 2.558"], "bond_angles_degrees": [109.2, 109.3, 109.5, 109.6, 109.6, 109.7], "iao_charge": 0.32}], "distances_between_its_neighbours_angstrom": [4.17, 4.17, 4.18, 4.18, 4.18, 4.18]}, "band_edges_eV": {"HSE06": {"InP": {"valence": 0.0, "conduction": 1.32}, "amorphous Al₂O₃": {"valence": -1.22, "conduction": 4.21}}, "HISS": {"InP": {"valence": 0.0, "conduction": 1.7}, "amorphous Al₂O₃": {"valence": -1.67, "conduction": 4.84}}, "TASK": {"InP": {"valence": 0.0, "conduction": 1.78}, "amorphous Al₂O₃": {"valence": -0.75, "conduction": 5.37}}, "r²SCAN": {"InP": {"valence": 0.0, "conduction": 1.0}, "amorphous Al₂O₃": {"valence": -0.68, "conduction": 3.7}}, "G₀W₀ from HSE06, in the bulk crystal, on HSE06's scale, with no like correction to the defect's levels": {"known_error": "G₀W₀'s edges aren't shown to be better than the hybrids'. It has no vertex terms or vibrations, its gap of Si is 1.41 eV, or 26% over the 1.12 measured at room temperature, and a start from r²SCAN made seven crystals' gaps 6 to 15% narrower.", "InP": {"valence": -0.57, "conduction": 0.9}}}, "lowest held charges as the Fermi level rises through the gap of InP": {"HSE06": ["+1", "−3"], "HISS": ["+1", "−2", "−3"], "TASK": ["+1", "−3"], "r²SCAN": ["+1", "−3"]}, "charge_transition_levels": [{"charges": "+1/0", "eV": {"HSE06": 1.23, "HISS": 1.47, "TASK": 1.07, "r²SCAN": 0.9}, "against InP": {"in the gap": ["HSE06", "HISS", "TASK", "r²SCAN"]}, "in_HSE06": {"both_charges_can_be_the_lowest": false, "mass_weighted_distortion_angstrom_root_u": 26.5, "note": "The two charges differ in their bonds, so the distortion and any relaxation energy include that rebonding, which may have a barrier.", "from the edges of InP, eV": {"over_valence": 1.23, "under_conduction": 0.09}, "from the edges of amorphous Al₂O₃, eV": {"over_valence": 2.46, "under_conduction": 2.98}, "at the fixed atoms of charge 0": {"vertical_level_eV": 0.88, "relaxation_energy_eV": 0.35}, "eV in a cell of twice the area": 1.17}}, {"charges": "+1/−3", "eV": {"HSE06": 1.1, "HISS": 1.27, "TASK": 0.93, "r²SCAN": 0.81}, "against InP": {"in the gap": ["HSE06", "HISS", "TASK", "r²SCAN"]}, "in_HSE06": {"both_charges_can_be_the_lowest": true, "mass_weighted_distortion_angstrom_root_u": 18.0, "note": "The two charges differ in their bonds, so the distortion and any relaxation energy include that rebonding, which may have a barrier.", "from the edges of InP, eV": {"over_valence": 1.1, "under_conduction": 0.23}, "from the edges of amorphous Al₂O₃, eV": {"over_valence": 2.32, "under_conduction": 3.12}, "eV in a cell of twice the area": 1.06}}, {"charges": "0/−1", "eV": {"HSE06": 1.3, "HISS": 1.56, "TASK": 1.23, "r²SCAN": 1.02}, "against InP": {"in the gap": ["HSE06", "HISS", "TASK"], "over the conduction edge": ["r²SCAN"]}, "in_HSE06": {"both_charges_can_be_the_lowest": false, "note": "The two charges differ in their bonds, so the distortion and any relaxation energy include that rebonding, which may have a barrier.", "from the edges of InP, eV": {"over_valence": 1.3, "under_conduction": 0.02}, "from the edges of amorphous Al₂O₃, eV": {"over_valence": 2.53, "under_conduction": 2.91}, "at the fixed atoms of charge 0": {"vertical_level_eV": 1.58, "relaxation_energy_eV": 0.28}, "at the fixed atoms of charge −1": {"vertical_level_eV": 1.03, "relaxation_energy_eV": 0.28}, "eV in a cell of twice the area": 1.33}}, {"charges": "−1/−2", "eV": {"HSE06": 0.84, "HISS": 0.71, "TASK": 0.53, "r²SCAN": 0.53}, "against InP": {"in the gap": ["HSE06", "HISS", "TASK", "r²SCAN"]}, "in_HSE06": {"both_charges_can_be_the_lowest": false, "mass_weighted_distortion_angstrom_root_u": 18.2, "note": "The two charges differ in their bonds, so the distortion and any relaxation energy include that rebonding, which may have a barrier.", "from the edges of InP, eV": {"over_valence": 0.84, "under_conduction": 0.48}, "from the edges of amorphous Al₂O₃, eV": {"over_valence": 2.06, "under_conduction": 3.37}, "at the fixed atoms of charge −1": {"vertical_level_eV": 2.08, "relaxation_energy_eV": 1.24}, "at the fixed atoms of charge −2": {"vertical_level_eV": 0.39, "relaxation_energy_eV": 0.45}, "eV in a cell of twice the area": 0.81}}, {"charges": "−2/−3", "eV": {"HSE06": 1.01, "HISS": 1.32, "TASK": 0.87, "r²SCAN": 0.77}, "against InP": {"in the gap": ["HSE06", "HISS", "TASK", "r²SCAN"]}, "in_HSE06": {"both_charges_can_be_the_lowest": false, "mass_weighted_distortion_angstrom_root_u": 4.7, "from the edges of InP, eV": {"over_valence": 1.01, "under_conduction": 0.31}, "from the edges of amorphous Al₂O₃, eV": {"over_valence": 2.23, "under_conduction": 3.21}, "at the fixed atoms of charge −2": {"vertical_level_eV": 1.46, "relaxation_energy_eV": 0.45}, "at the fixed atoms of charge −3": {"vertical_level_eV": 0.75, "relaxation_energy_eV": 0.26}, "eV in a cell of twice the area": 0.94}}], "U = E(q+1) + E(q−1) − 2E(q), in eV, by q": {"0": {"HSE06": 0.07, "HISS": 0.09, "TASK": 0.16, "r²SCAN": 0.12}, "−1": {"HSE06": -0.46, "HISS": -0.85, "TASK": -0.7, "r²SCAN": -0.49}, "−2": {"HSE06": 0.17, "HISS": 0.61, "TASK": 0.34, "r²SCAN": 0.24}}, "charge_states": [{"charge": "+1", "formation_energy_eV": {"HSE06": 2.59, "HISS": 3.05, "r²SCAN": 2.86}, "in_HSE06": {"net_spin_moment_mu_B": 0, "atoms": [{"atom": "P48", "bonds_angstrom": {"P63": 2.271, "In33": 2.603, "In40": 2.645, "In51": 2.647}, "bond_angles_degrees": [100.6, 106.7, 107.6, 111.8, 111.8, 116.9], "iao_charge": -0.19, "iao_charge_in_the_clean_stack": -0.32}, {"atom": "P45", "bonds_angstrom": {"P63": 2.264, "In38": 2.596, "In37": 2.642, "In53": 2.645}, "bond_angles_degrees": [103.5, 105.8, 106.9, 110.3, 112.1, 117.3], "iao_charge": -0.19, "iao_charge_in_the_clean_stack": -0.32}, {"atom": "P63", "bonds_angstrom": {"P62": 2.256, "P45": 2.264, "P48": 2.271}, "bond_angles_degrees": [107.0, 107.3, 107.5], "iao_charge": 0.11, "iao_charge_in_the_clean_stack": -0.32}, {"atom": "P62", "bonds_angstrom": {"P63": 2.256, "In49": 2.594, "In70": 2.636, "In65": 2.644}, "bond_angles_degrees": [102.9, 106.3, 109.0, 109.8, 111.0, 116.8], "iao_charge": -0.19, "iao_charge_in_the_clean_stack": -0.32}, {"atom": "In55", "bonds_angstrom": {"P60": 2.603, "P47": 2.606, "P44": 2.672, "In72": 3.133}, "bond_angles_degrees": [96.4, 99.5, 100.1, 100.7, 105.0, 149.4], "iao_charge": 0.18, "iao_charge_in_the_clean_stack": 0.32}, {"atom": "In69", "bonds_angstrom": {"P76": 2.497, "P58": 2.506, "P77": 2.508}, "bond_angles_degrees": [112.6, 114.6, 120.8], "iao_charge": 0.4, "iao_charge_in_the_clean_stack": 0.32}, {"atom": "In72", "bonds_angstrom": {"P79": 2.594, "P64": 2.6, "P80": 2.654, "In55": 3.133}, "bond_angles_degrees": [96.7, 98.1, 100.8, 102.1, 105.1, 148.6], "iao_charge": 0.18, "iao_charge_in_the_clean_stack": 0.31}], "distances_across_the_defect_angstrom": {"P63–P62": 2.26, "P45–P63": 2.26, "P48–P63": 2.27, "P48–P62": 3.64, "P45–P62": 3.64, "P48–P45": 3.66}, "new_bonds_angstrom": {"P45–P63": 2.26, "P48–P63": 2.27, "In55–In72": 3.13, "P62–P63": 2.26}, "broken_bonds_angstrom": {"In55–P63": 4.01, "P63–In69": 4.51, "P63–In72": 4.03}, "largest_move_of_a_host_atom_angstrom": {"within 5 Å": 2.65, "beyond": 0.2}, "included_correction_for_periodic_images_eV": 0.05, "near_atoms_angstrom": {"P63": [0.05, 0.07, -0.03], "P48": [1.4, -1.17, -1.37], "P45": [-1.19, 1.42, -1.37], "P62": [1.39, 1.4, 1.2], "In55": [-2.64, -2.87, 0.42], "In72": [-0.43, -2.91, 2.64], "In37": [-2.81, -0.03, -2.88], "In65": [2.8, -0.07, 2.89], "In40": [0.01, -2.85, -2.88], "In51": [2.87, -2.87, 0.02], "In70": [-0.03, 2.94, 2.81], "In53": [-2.84, 2.94, 0.02], "In33": [2.99, 0.13, -2.97], "In49": [2.99, 2.98, -0.1], "In38": [0.09, 3.02, -2.96], "In69": [-3.17, 0.17, 3.13], "P44": [-4.19, -1.49, -1.27], "P80": [1.2, -1.56, 4.23], "P47": [-1.46, -4.32, -1.4], "P64": [1.4, -4.35, 1.48], "P77": [-1.46, 1.53, 4.37], "P58": [-4.43, 1.51, 1.44], "P41": [4.53, 1.51, -1.49], "P60": [-4.42, -4.45, 1.48], "P76": [-4.53, -1.56, 4.32], "P79": [-1.48, -4.47, 4.43]}}, "change of HSE06's formation energy in a cell of twice the area, eV": 0.14, "higher_forms_without_the_electronic_search": {"r²SCAN": [{"eV_higher": 0.16, "net_spin_moment_mu_B": 0, "new_bonds_angstrom": {"In40–In51": 3.07, "P45–P48": 2.26, "P48–P62": 2.27, "P48–P63": 2.28}, "broken_bonds_angstrom": {"In33–P48": 4.6, "In40–P48": 4.05, "P48–In51": 3.99}}, {"eV_higher": 0.26, "net_spin_moment_mu_B": 0, "new_bonds_angstrom": {"In37–In53": 3.12, "P45–P48": 2.26, "P45–P62": 2.27, "P45–P63": 2.27}, "broken_bonds_angstrom": {"In37–P45": 4.04, "In38–P45": 4.58, "P45–In53": 4.0}}, {"eV_higher": 2.31, "net_spin_moment_mu_B": 0}]}}, {"charge": "0", "formation_energy_eV": {"HSE06": 3.82, "HISS": 4.52, "r²SCAN": 3.77}, "in_HSE06": {"net_spin_moment_mu_B": 1, "atoms": [{"atom": "P48", "bonds_angstrom": {"P62": 2.264, "In40": 2.593, "In33": 2.634, "In51": 2.654}, "bond_angles_degrees": [103.2, 107.4, 107.7, 109.6, 111.3, 116.8], "iao_charge": -0.19, "iao_charge_in_the_clean_stack": -0.32}, {"atom": "P45", "bonds_angstrom": {"P62": 2.274, "In37": 2.597, "In38": 2.638, "In53": 2.666}, "bond_angles_degrees": [100.5, 106.3, 108.2, 111.5, 111.7, 117.3], "iao_charge": -0.2, "iao_charge_in_the_clean_stack": -0.32}, {"atom": "P63", "bonds_angstrom": {"P62": 2.257, "In55": 2.59, "In69": 2.637, "In72": 2.659}, "bond_angles_degrees": [103.0, 107.2, 107.6, 109.2, 111.8, 117.0], "iao_charge": -0.19, "iao_charge_in_the_clean_stack": -0.32}, {"atom": "P62", "bonds_angstrom": {"P63": 2.257, "P48": 2.264, "P45": 2.274}, "bond_angles_degrees": [107.0, 107.1, 108.1], "iao_charge": 0.12, "iao_charge_in_the_clean_stack": -0.32}, {"atom": "In65", "bonds_angstrom": {"P80": 2.584, "P73": 2.59, "P59": 2.642}, "bond_angles_degrees": [102.7, 104.5, 111.7], "iao_charge": 0.19, "iao_charge_in_the_clean_stack": 0.33}, {"atom": "In49", "bonds_angstrom": {"P46": 2.596, "P57": 2.596, "P41": 2.666, "In70": 3.124}, "bond_angles_degrees": [99.2, 99.6, 100.5, 103.2, 107.8, 143.5], "iao_charge": 0.18, "iao_charge_in_the_clean_stack": 0.32}, {"atom": "In70", "bonds_angstrom": {"P78": 2.615, "P77": 2.671, "P61": 2.693, "In49": 3.124}, "bond_angles_degrees": [92.1, 96.7, 97.1, 101.4, 102.3, 156.8], "iao_charge": 0.18, "iao_charge_in_the_clean_stack": 0.32}], "distances_across_the_defect_angstrom": {"P63–P62": 2.26, "P48–P62": 2.26, "P45–P62": 2.27, "P48–P63": 3.63, "P45–P63": 3.65, "P48–P45": 3.67}, "new_bonds_angstrom": {"P45–P62": 2.27, "P48–P62": 2.26, "In49–In70": 3.12, "P62–P63": 2.26}, "broken_bonds_angstrom": {"In49–P62": 4.06, "P62–In65": 4.15, "P62–In70": 3.92}, "largest_move_of_a_host_atom_angstrom": {"within 5 Å": 2.64, "beyond": 0.19}, "hirshfeld_spins": {"In65": 0.26, "In49": 0.14, "P80": 0.07, "P46": 0.06}, "hyperfine_couplings_MHz": [{"atom": "In65", "isotope": "In-115", "isotropic": 2828.1, "principal_values": [2751.5, 2759.6, 2973.1]}, {"atom": "In49", "isotope": "In-115", "isotropic": 1983.2, "principal_values": [1942.8, 1954.3, 2052.6]}, {"atom": "In70", "isotope": "In-115", "isotropic": -438.4, "principal_values": [-463.5, -448.6, -403.3]}, {"atom": "P80", "isotope": "P-31", "isotropic": 219.6, "principal_values": [198.1, 203.1, 257.6]}], "localised_orbitals": [{"eV": 0.95, "spin": "up", "filling": 1.0, "share_on_the_near_atoms": 0.46, "largest_shares": {"In65": 0.22, "In49": 0.13, "P80": 0.07, "In70": 0.06}}, {"eV": 1.58, "spin": "down", "filling": 0.0, "share_on_the_near_atoms": 0.43, "largest_shares": {"In65": 0.17, "In49": 0.13, "In70": 0.06, "P80": 0.05}}, {"eV": 1.88, "spin": "down", "filling": 0.0, "share_on_the_near_atoms": 0.46, "largest_shares": {"P62": 0.09, "P45": 0.07, "P48": 0.06, "In53": 0.06}}], "included_correction_for_periodic_images_eV": -0.01, "near_atoms_angstrom": {"P62": [-0.06, -0.04, -0.04], "P48": [1.18, -1.39, -1.37], "P63": [-1.38, -1.37, 1.21], "P45": [-1.43, 1.2, -1.37], "In70": [0.54, 2.78, 2.62], "In49": [2.64, 2.98, 0.31], "In33": [2.8, 0.07, -2.84], "In69": [-2.82, 0.11, 2.85], "In51": [2.84, -2.88, 0.06], "In38": [-0.05, 2.89, -2.85], "In72": [0.04, -2.9, 2.87], "In65": [2.76, 0.19, 3.0], "In53": [-2.91, 2.9, 0.06], "In40": [-0.12, -2.97, -2.96], "In55": [-3.01, -2.93, -0.06], "In37": [-3.0, -0.08, -2.98], "P41": [4.21, 1.54, -1.29], "P77": [-1.25, 1.6, 4.22], "P59": [4.29, -1.37, 1.52], "P61": [-1.35, 4.33, 1.48], "P46": [1.42, 4.43, -1.47], "P80": [1.44, -1.49, 4.44], "P78": [1.53, 4.4, 4.41], "P57": [4.4, 4.48, 1.48], "P73": [4.44, 1.57, 4.42]}}, "change of HSE06's formation energy in a cell of twice the area, eV": 0.08, "higher_forms_without_the_electronic_search": {"r²SCAN": [{"eV_higher": 0.11, "net_spin_moment_mu_B": 1, "new_bonds_angstrom": {"In38–In53": 3.04, "P45–P48": 2.26, "P45–P62": 2.28, "P45–P63": 2.27}, "broken_bonds_angstrom": {"In37–P45": 4.12, "In38–P45": 4.04, "P45–In53": 3.99}}, {"eV_higher": 1.15, "net_spin_moment_mu_B": 1, "new_bonds_angstrom": {"P45–P63": 2.29}, "broken_bonds_angstrom": {"P63–In72": 4.22}}]}}, {"charge": "−1", "formation_energy_eV": {"HSE06": 5.12, "HISS": 6.08, "r²SCAN": 4.79}, "in_HSE06": {"net_spin_moment_mu_B": 0, "atoms": [{"atom": "P48", "bonds_angstrom": {"P62": 2.266, "In40": 2.592, "In33": 2.635, "In51": 2.664}, "bond_angles_degrees": [103.5, 107.3, 108.0, 109.5, 111.1, 116.5], "iao_charge": -0.19, "iao_charge_in_the_clean_stack": -0.32}, {"atom": "P45", "bonds_angstrom": {"P62": 2.276, "In37": 2.591, "In38": 2.64, "In53": 2.68}, "bond_angles_degrees": [100.6, 106.6, 108.2, 111.3, 111.5, 117.3], "iao_charge": -0.2, "iao_charge_in_the_clean_stack": -0.32}, {"atom": "P63", "bonds_angstrom": {"P62": 2.265, "In55": 2.591, "In69": 2.645, "In72": 2.676}, "bond_angles_degrees": [103.2, 106.7, 106.8, 109.3, 112.6, 117.2], "iao_charge": -0.2, "iao_charge_in_the_clean_stack": -0.32}, {"atom": "P62", "bonds_angstrom": {"P63": 2.265, "P48": 2.266, "P45": 2.276}, "bond_angles_degrees": [106.6, 107.3, 108.2], "iao_charge": 0.13, "iao_charge_in_the_clean_stack": -0.32}, {"atom": "In49", "bonds_angstrom": {"P46": 2.597, "P57": 2.633, "P41": 2.695, "In70": 2.988}, "bond_angles_degrees": [97.3, 99.4, 99.9, 107.5, 111.2, 138.0], "iao_charge": 0.11, "iao_charge_in_the_clean_stack": 0.32}, {"atom": "In65", "bonds_angstrom": {"P80": 2.589, "P73": 2.625, "P59": 2.713, "In70": 3.004}, "bond_angles_degrees": [97.9, 98.5, 100.3, 110.0, 111.8, 136.9], "iao_charge": 0.13, "iao_charge_in_the_clean_stack": 0.33}, {"atom": "In70", "bonds_angstrom": {"P78": 2.655, "P77": 2.74, "P61": 2.884, "In49": 2.988, "In65": 3.004}, "iao_charge": 0.13, "iao_charge_in_the_clean_stack": 0.32}], "distances_across_the_defect_angstrom": {"P63–P62": 2.26, "P48–P62": 2.27, "P45–P62": 2.28, "P48–P63": 3.63, "P45–P63": 3.66, "P48–P45": 3.68}, "new_bonds_angstrom": {"P45–P62": 2.28, "P48–P62": 2.27, "In49–In70": 2.99, "P62–P63": 2.26, "In65–In70": 3.0}, "broken_bonds_angstrom": {"In49–P62": 4.0, "P62–In65": 4.08, "P62–In70": 3.74}, "largest_move_of_a_host_atom_angstrom": {"within 5 Å": 2.6, "beyond": 0.18}, "localised_orbitals": [{"eV": 1.11, "spin": "both", "filling": 1.0, "share_on_the_near_atoms": 0.48, "largest_shares": {"In49": 0.16, "In65": 0.15, "In70": 0.09, "P46": 0.06}}], "included_correction_for_periodic_images_eV": -0.02, "near_atoms_angstrom": {"P62": [-0.05, -0.01, -0.03], "P48": [1.19, -1.36, -1.36], "P63": [-1.36, -1.36, 1.22], "P45": [-1.42, 1.23, -1.36], "In70": [0.74, 2.55, 2.59], "In49": [2.56, 3.01, 0.26], "In33": [2.82, 0.1, -2.83], "In69": [-2.82, 0.12, 2.87], "In65": [2.61, 0.24, 3.06], "In51": [2.85, -2.87, 0.09], "In38": [-0.05, 2.92, -2.85], "In72": [0.04, -2.92, 2.88], "In53": [-2.9, 2.93, 0.08], "In40": [-0.11, -2.95, -2.94], "In55": [-3.01, -2.91, -0.04], "In37": [-3.0, -0.06, -2.96], "P77": [-1.25, 1.6, 4.22], "P41": [4.22, 1.57, -1.3], "P59": [4.24, -1.33, 1.56], "P61": [-1.3, 4.28, 1.52], "P46": [1.42, 4.5, -1.53], "P80": [1.43, -1.56, 4.5], "P78": [1.54, 4.34, 4.38], "P57": [4.41, 4.47, 1.45], "P73": [4.44, 1.53, 4.42]}}, "change of HSE06's formation energy in a cell of twice the area, eV": 0.11, "higher_forms_without_the_electronic_search": {"HSE06": [{"eV_higher": 0.18, "net_spin_moment_mu_B": 2}], "r²SCAN": [{"eV_higher": 0.09, "net_spin_moment_mu_B": 0, "new_bonds_angstrom": {"P45–P63": 2.27, "P48–P63": 2.29, "In55–In72": 2.99, "P62–P63": 2.27, "In69–In72": 3.02}, "broken_bonds_angstrom": {"In55–P63": 3.95, "P63–In69": 3.97, "P63–In72": 3.73}}, {"eV_higher": 0.11, "net_spin_moment_mu_B": 2}, {"eV_higher": 0.31, "net_spin_moment_mu_B": 0}, {"eV_higher": 0.48, "net_spin_moment_mu_B": 0, "new_bonds_angstrom": {"P45–P48": 2.36}, "broken_bonds_angstrom": {"P45–In53": 4.09}}]}}, {"charge": "−2", "formation_energy_eV": {"HSE06": 5.96, "HISS": 6.79, "r²SCAN": 5.32}, "in_HSE06": {"net_spin_moment_mu_B": 1, "atoms": [{"atom": "P48", "bonds_angstrom": {"In40": 2.542, "In33": 2.552, "In51": 2.557}, "bond_angles_degrees": [112.3, 113.1, 113.9], "iao_charge": -0.16, "iao_charge_in_the_clean_stack": -0.32}, {"atom": "P45", "bonds_angstrom": {"In38": 2.507, "In37": 2.514, "In53": 2.531}, "bond_angles_degrees": [101.0, 102.8, 103.0], "iao_charge": -0.35, "iao_charge_in_the_clean_stack": -0.32}, {"atom": "P63", "bonds_angstrom": {"In72": 2.512, "In55": 2.518, "In69": 2.524}, "bond_angles_degrees": [101.3, 102.5, 103.1], "iao_charge": -0.35, "iao_charge_in_the_clean_stack": -0.32}, {"atom": "P62", "bonds_angstrom": {"In70": 2.521, "In65": 2.521, "In49": 2.523}, "bond_angles_degrees": [100.2, 102.7, 103.5], "iao_charge": -0.35, "iao_charge_in_the_clean_stack": -0.32}], "distances_across_the_defect_angstrom": {"P63–P62": 3.67, "P45–P62": 3.71, "P45–P63": 3.71, "P48–P63": 4.0, "P48–P62": 4.01, "P48–P45": 4.04}, "largest_move_of_a_host_atom_angstrom": {"within 5 Å": 0.31, "beyond": 0.07}, "hirshfeld_spins": {"P48": 0.66}, "hyperfine_couplings_MHz": [{"atom": "P48", "isotope": "P-31", "isotropic": 295.1, "principal_values": [52.1, 53.0, 780.2]}, {"atom": "In51", "isotope": "In-115", "isotropic": -107.9, "principal_values": [-113.1, -109.4, -101.3]}, {"atom": "P45", "isotope": "P-31", "isotropic": 59.7, "principal_values": [46.3, 46.7, 86.0]}, {"atom": "P43", "isotope": "P-31", "isotropic": 28.6, "principal_values": [8.0, 8.6, 69.0]}], "localised_orbitals": [{"eV": 0.25, "spin": "up", "filling": 1.0, "share_on_the_near_atoms": 0.62, "largest_shares": {"P63": 0.24, "P62": 0.19, "In55": 0.04}}, {"eV": 0.26, "spin": "down", "filling": 1.0, "share_on_the_near_atoms": 0.66, "largest_shares": {"P63": 0.24, "P62": 0.23, "In55": 0.04, "In49": 0.04}}, {"eV": 0.43, "spin": "up", "filling": 1.0, "share_on_the_near_atoms": 0.55, "largest_shares": {"P45": 0.26, "P62": 0.08, "P63": 0.06, "P42": 0.04}}, {"eV": 0.46, "spin": "down", "filling": 1.0, "share_on_the_near_atoms": 0.59, "largest_shares": {"P45": 0.25, "P62": 0.1, "P63": 0.08}}, {"eV": 1.43, "spin": "down", "filling": 0.0, "share_on_the_near_atoms": 0.74, "largest_shares": {"P48": 0.56}}], "included_correction_for_periodic_images_eV": 0.19, "near_atoms_angstrom": {"P63": [-1.27, -1.33, 1.29], "P62": [1.32, 1.28, 1.3], "P45": [-1.31, 1.31, -1.32], "P48": [1.54, -1.54, -1.55], "In69": [-2.83, -0.05, 2.8], "In70": [0.09, 2.88, 2.81], "In49": [2.85, 2.88, 0.09], "In53": [-2.87, 2.86, -0.08], "In55": [-2.88, -2.86, 0.1], "In65": [2.86, 0.08, 2.89], "In37": [-2.87, 0.1, -2.89], "In38": [-0.14, 2.92, -2.84], "In72": [-0.1, -2.9, 2.87], "In33": [2.92, 0.09, -2.94], "In51": [2.93, -2.96, 0.07], "In40": [-0.05, -2.96, -2.94], "P41": [4.42, 1.51, -1.45]}}, "change of HSE06's formation energy in a cell of twice the area, eV": 0.08}, {"charge": "−3", "formation_energy_eV": {"HSE06": 6.97, "HISS": 8.11, "r²SCAN": 6.09}, "in_HSE06": {"net_spin_moment_mu_B": 0, "atoms": [{"atom": "P48", "bonds_angstrom": {"In40": 2.505, "In51": 2.51, "In33": 2.513}, "bond_angles_degrees": [102.5, 103.3, 103.4], "iao_charge": -0.35, "iao_charge_in_the_clean_stack": -0.32}, {"atom": "P45", "bonds_angstrom": {"In38": 2.507, "In53": 2.514, "In37": 2.514}, "bond_angles_degrees": [101.8, 102.3, 103.4], "iao_charge": -0.35, "iao_charge_in_the_clean_stack": -0.32}, {"atom": "P63", "bonds_angstrom": {"In72": 2.509, "In69": 2.512, "In55": 2.522}, "bond_angles_degrees": [101.9, 102.1, 104.4], "iao_charge": -0.33, "iao_charge_in_the_clean_stack": -0.32}, {"atom": "P62", "bonds_angstrom": {"In70": 2.51, "In65": 2.519, "In49": 2.529}, "bond_angles_degrees": [100.9, 102.8, 103.9], "iao_charge": -0.33, "iao_charge_in_the_clean_stack": -0.32}], "distances_across_the_defect_angstrom": {"P63–P62": 3.67, "P48–P63": 3.69, "P45–P62": 3.69, "P45–P63": 3.7, "P48–P62": 3.7, "P48–P45": 3.75}, "largest_move_of_a_host_atom_angstrom": {"within 5 Å": 0.31, "beyond": 0.09}, "localised_orbitals": [{"eV": 0.5, "spin": "both", "filling": 1.0, "share_on_the_near_atoms": 0.67, "largest_shares": {"P63": 0.23, "P62": 0.23, "In49": 0.04, "In55": 0.04}}, {"eV": 0.67, "spin": "both", "filling": 1.0, "share_on_the_near_atoms": 0.61, "largest_shares": {"P45": 0.12, "P62": 0.12, "P63": 0.11, "P48": 0.11}}, {"eV": 0.82, "spin": "both", "filling": 1.0, "share_on_the_near_atoms": 0.6, "largest_shares": {"P48": 0.22, "P45": 0.2, "P43": 0.05, "P42": 0.05}}], "included_correction_for_periodic_images_eV": 0.44, "near_atoms_angstrom": {"P62": [1.3, 1.29, 1.3], "P63": [-1.29, -1.31, 1.3], "P45": [-1.33, 1.33, -1.29], "P48": [1.31, -1.33, -1.32], "In69": [-2.85, -0.05, 2.8], "In70": [0.09, 2.9, 2.8], "In33": [2.85, -0.07, -2.85], "In65": [2.86, 0.07, 2.85], "In49": [2.85, 2.86, 0.07], "In37": [-2.84, 0.09, -2.87], "In55": [-2.86, -2.86, 0.08], "In38": [-0.12, 2.9, -2.83], "In72": [-0.09, -2.9, 2.83], "In40": [0.1, -2.88, -2.86], "In51": [2.86, -2.88, -0.09], "In53": [-2.9, 2.89, -0.09], "P41": [4.4, 1.47, -1.47]}}, "change of HSE06's formation energy in a cell of twice the area, eV": 0.01}], "to_add_to_HSE06's_formation_energies_eV": {"with In from InP that is in equilibrium with the element P": -0.67}, "charges_tried_and_not_held": {"r²SCAN": {"+3": "the charge or a change of bonds went elsewhere in the stack", "+2": "the charge or a change of bonds went elsewhere in the stack"}}, "agreement_of_the_functionals": {"formation_energies_of_one_sign": "5 of 5"}, "run_times": ["r²SCAN relaxation in our DFT code (262 atoms): 101 s on 16 vCPUs (AMD EPYC).", "search of the defect's forms with the learned potential PET-MAD, 2 runs (261 atoms): 267 to 414 s each on 16 vCPUs (AMD EPYC, Intel Xeon).", "r²SCAN single point with a search for lower states in our DFT code (262 atoms): 168 s on 16 vCPUs (AMD EPYC).", "r²SCAN rough single points on the proposed forms in our DFT code, 8 runs (261 atoms): 191 to 254 s each on 16 vCPUs (AMD EPYC 9755, Intel Xeon 6975P-C).", "r²SCAN relaxation in our DFT code, 58 runs (261 to 262 atoms): 12 to 63 s each on one H100.", "relaxations with a learned potential, and not DFT, 10 runs (261 atoms): 7 to 12 s each on one shared H100.", "r²SCAN single point with a search for lower states in our DFT code, 5 runs (261 atoms): 15 to 30 s each on one H100.", "HSE06 relaxation in our DFT code (262 atoms): 233 s on 32 vCPUs (AMD EPYC).", "HSE06 single point with a search for lower states in our DFT code (262 atoms): 54 s on one H200.", "HSE06 relaxation in our DFT code, 12 runs (261 to 523 atoms): 19 to 100 s each on one H100.", "HSE06 single point with a search for lower states in our DFT code, 12 runs (261 atoms): 46 to 97 s each on one H100.", "HISS single point with a search for lower states in our DFT code, 5 runs (261 atoms): 66 to 81 s each on one H100.", "HISS single point with a search for lower states in our DFT code (262 atoms): 61 s on one H200.", "TASK single point with a search for lower states in our DFT code, 5 runs (261 atoms): 14 to 22 s each on one H100.", "TASK single point with a search for lower states in our DFT code (262 atoms): 163 s on 16 vCPUs (AMD EPYC).", "HSE06 relaxation in our DFT code (524 atoms): 54 s on one H200."]}